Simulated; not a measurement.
{"formula": "Ba2BiF8", "space_group": "Imm2", "property": "electronic permittivity and Born charges", "method": {"name": "HSE06 perturbation theory, with the ions held, on the structure from r²SCAN, in its magnetic order", "program": "dft", "known_error": "In our tests of HSE06 on 15 magnetic insulators, beside four in which it gave no value or didn't finish, the electronic permittivity was typically 6% from the measured one, and no crystal's mean error was much over 10%, except in two compounds of Eu, whose values were 20 and 51% too high."}, "notes": ["The indices and the reflectance, at normal incidence, hold well below the gap and above the vibrations, and the polarisability is by Clausius and Mossotti's relation. A single permittivity is a mean over directions, and the single index and the reflectance follow from the mean electronic permittivity. The principal indices are listed lowest first, and the birefringence is their spread.", "Tensors have x along a and y in the plane of a and b, and a Born tensor is that of the atom at its site's listed position, with a row for each direction of the field. An element's sites are numbered in the structure's order.", "The structure's stability wasn't tested in HSE06.", "The values leave out spin–orbit coupling.", "The remaining notes are on the crystal's structure and ground state.", "r²SCAN can choose the wrong magnetic order, or give one to a crystal that really has none."], "caution": "Some of these results are doubtful; see the notes after them.", "values": {"electronic_permittivity": 2.88, "refractive_index": 1.7, "principal_refractive_indices": [1.631, 1.709, 1.749], "birefringence": 0.118, "reflectance_below_the_gap": 0.067, "electronic_polarisability_Å3_per_formula_unit": 15.5, "electronic_permittivity_tensor": [[2.92, 0, 0], [0, 3.06, 0], [0, 0, 2.66]], "born_charges_e": [{"site": "Ba", "mean": 2.81, "tensor": [[2.88, 0, 0], [0, 2.8, -0.03], [0, -0.27, 2.76]]}, {"site": "Bi", "mean": 4.13, "tensor": [[4.1, 0, 0], [0, 4.37, 0], [0, 0, 3.91]]}, {"site": "F1", "mean": -1.16, "tensor": [[-1.17, 0, -0.36], [0, -1.0, 0], [-0.49, 0, -1.32]]}, {"site": "F2", "mean": -1.41, "tensor": [[-1.44, 0, 0], [0, -1.41, -0.06], [0, -0.12, -1.38]]}, {"site": "F3", "mean": -1.15, "tensor": [[-1.16, -0.44, 0.12], [-0.35, -1.29, 0.14], [0.17, 0.18, -1.01]]}]}, "structure": {"cell": {"a": 5.611, "b": 13.117, "c": 4.569}, "sites": [["Ba", "4d", 0, 0.3181, 0], ["Bi", "2a", 0, 0, 0.1258], ["F", "4c", 0.2411, 0, 0.4866], ["F", "4d", 0, 0.2041, 0.4823], ["F", "8e", 0.246, 0.1196, 0.9986]], "relaxed_in": "r²SCAN", "starting_structure": "a calculated one from the Alexandria database"}, "ground_state": {"method": "r²SCAN", "program": "dft", "energy_above_hull_meV_per_atom": 53, "magnetic_order": "ferromagnetic", "kind_of_order_is_decided_in_this_method": false}, "notes_on_the_results": {"notes": ["Where the gap without exact exchange is narrow or closed, as it is here, HSE06's electronic permittivity can be far off. In our test on PbS, as HSE06 relaxed it, it was 24% too low.", "The remaining notes are on the crystal's structure and ground state.", "The magnetic order is undecided, since a rougher run with opposed spins, which are slight within the atomic spheres, ended near or below parallel spins and wasn't followed up.", "In r²SCAN, a gap as narrow as this crystal's is often half the real one, or less.", "By the formula's charges, its Bi has a partly filled s shell, so in the real crystal those ions may split into two valences, and have no moments. In our tests the lowest forms of BaBiO₃, SrBiO₃ and BiO₂ had two Bi sites and no moments."]}, "run_times": {"this_property": ["HSE06 single point (11 atoms, 48 k-points, spin-polarised): 98 s on 16 vCPUs (Intel Xeon).", "HSE06 DFPT permittivity and Born charges with their ground state (11 atoms, 48 k-points, further k-points of its own for the field's response, spin-polarised): 7.0 min on 32 vCPUs (Intel Xeon).", "Together these used 4.2 vCPU-hours."]}}